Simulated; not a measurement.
{"formula": "La2MnZnAs2O2", "space_group": "P-4m2", "property": "band gap and magnetic moments under pressure", "method": {"name": "r²SCAN, from cells of slightly less and more volume with the shape and atoms relaxed, at 0 K", "program": "dft", "known_error": "In our tests of r²SCAN on nine mostly stiff crystals without moments, the gap's dE/d ln V was on average 1.0 eV from the measured one and its dE/dP 7 meV per GPa, though a soft crystal's error per GPa can be many times that, and those tests say nothing of a magnet's slopes."}, "notes": ["The remaining notes are on the crystal's structure and ground state.", "r²SCAN can choose the wrong magnetic order, or give one to a crystal that really has none."], "caution": "Some of these results are doubtful; see the notes after them.", "structure": {"cell": {"a": 4.101, "c": 9.112}, "sites": [["La", "2g", 0, 0.5, 0.367], ["Mn", "1a", 0, 0, 0], ["Zn", "1b", 0.5, 0.5, 0], ["As", "2g", 0, 0.5, 0.8327], ["O", "1c", 0.5, 0.5, 0.5], ["O", "1d", 0, 0, 0.5]], "relaxed_in": "r²SCAN", "starting_structure": "a calculated one from the Open Quantum Materials Database"}, "values": {"gap_slope_with_pressure_meV_per_GPa": -5.9, "gap_slope_with_log_volume_eV": 0.43, "least_direct_gap_slope_with_log_volume_eV": 2.2, "log_moment_slope_with_log_volume": 0.28, "hydrostatic_bulk_modulus_GPa": 73.5}, "ground_state": {"method": "r²SCAN", "program": "dft", "energy_above_hull_meV_per_atom": 0, "band_gap_eV": 1.44, "magnetic_order": "antiferromagnetic"}, "notes_on_the_results": {"notes": ["With 2% less and more volume (steps of 0.02 in ln V), and the shape and atoms relaxed, in the same magnetic order, the pressure changes by +1.53 and −1.40 GPa, which is a bulk modulus of 73.5 GPa. Each 1% of volume changes a by 0.25% and c by 0.49%.", "The r²SCAN gap changes by −9 meV when squeezed and by +8 meV when stretched, so dE/d ln V is 0.43 eV and dE/dP is −5.9 meV per GPa.", "The least direct gap changes by −44 meV when squeezed and by +44 meV when stretched, so its dE/d ln V is 2.20 eV and its dE/dP is −29.9 meV per GPa.", "The integral of the spin density's size, which is 0.57 μB per atom, changes by −0.57% when squeezed and by +0.56% when stretched, so d ln m/d ln V is 0.28.", "A slope of under 1 eV in the volume is within the method's error, so even its sign is unsure.", "The remaining notes are on the crystal's structure and ground state.", "Without a U, the gap in r²SCAN of a compound with moments on an open d shell can be several times too narrow."]}, "run_times": {"this_property": ["r²SCAN relaxation in a fixed cell, 5 runs (16 atoms, 147 k-points, spin-polarised): from 14 s (1 step) to 25 s (3 steps) on 16 vCPUs (AMD EPYC), summing to 1.8 min.", "r²SCAN single point with band energies, 3 runs (16 atoms, 147 k-points, bands at 33 k-points, spin-polarised): 23 to 28 s each on 16 vCPUs (AMD EPYC), summing to 76 s.", "Together these used 49 vCPU-minutes."]}}